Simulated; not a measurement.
{"property": "adsorption energy beyond DFT", "adsorbate": "TiCl4", "adsorbate_name": "titanium tetrachloride", "adsorbate_formula": "Cl4Ti", "surface": "bare monoclinic ZrO₂(-111)", "series": ["Adsorption of compounds of Ti on bare monoclinic ZrO₂(-111), changing the ligands", "Adsorption of the compounds MCl4 on bare monoclinic ZrO₂(-111), changing the central atom M", "Adsorption of TiCl4 on bare oxides, changing the oxide", "Adsorption of TiCl4 on monoclinic ZrO₂(-111), changing how the surface is ended"], "definition": "The energy of the slab with one adsorbate, less those of the relaxed clean slab and the free adsorbate, so that a negative one means binding. It has no zero-point, thermal or spin–orbit term.", "slab": "The slab was cut from the bulk crystal, with 3 trilayers, of which the lowest is held. Its back is bare and relaxed. Its cell has 72 O and 36 Zr, and one adsorbate on one side, which is 0.75 per nm².", "structures": "A value beyond DFT is from single points on r²SCAN+rVV10's lattice and structures, and not at its own minimum. The structure with the adsorbate is the lowest found in which it stays whole, from poses that learned potentials proposed. Its Ti is bonded to 1 O of the surface; 3 of its Cl are each bonded to 1 Zr of the surface.", "methods": {"RPA": "Exact exchange and the RPA's correlation on PBEsol's orbitals, with PAW, cutoffs of 570 eV for the orbitals and 200 eV for the response, and the DFT code's own corrections for that cutoff and for the mesh. It takes the whole slab, without spin, in a cell 24 Å high, with the Γ point, and the free adsorbate in a box. rSE adds renormalised single excitations.", "the functionals": "Plane-wave PAW DFT, with a dipole correction and Gaussian smearing of 0.01 eV, extrapolated to none. r²SCAN+rVV10 relaxed the slabs at a cutoff of 570 eV with the Γ point. rev-vdW-DF2, RPBE-D3, HSE06-D3 and ωB97M-V are self-consistent single points on those structures, at 510 eV (570 for ωB97M-V). D3 is the dftd3 library's, with zero damping for RPBE and Becke–Johnson damping for HSE06. The free adsorbate is in a box, at Γ. The DFT code's cutoffs are the middle of a smooth edge, and its single points have its search for lower electronic states. The slab's runs have no spin, and that with the adsorbate was tested for a magnetic state."}, "known_errors": {"beyond DFT": "This sort of face and adsorbate is unchecked against measurements. Against 13 measured energies of small molecules on bare TiO₂, RPA+rSE erred by 0.23 eV (29%) on average, nearly all by binding too strongly, which missed our marks; RPA erred by 0.06 eV (8%) on average, which met our marks; r²SCAN+rVV10 erred by 0.14 eV (18%) in the same cases. rSE can overshoot in bonds to a metal with an empty d shell. In 76 adsorptions on covalent faces, mostly weak ones (with a median of 0.4 eV), correcting a cluster to CCSD(T) moved RPA+rSE by 0.03 eV (6%) on average, and the RPA alone lay 0.09 eV (17%) from the result. In tests of convergence alone, a finer mesh or a higher response cutoff moved the RPA by 0.01 eV (1%) on average.", "the functionals": "Against 25 measured energies of small molecules on bare MgO, TiO₂ and ZnO, r²SCAN+rVV10 passed our check. It missed them by 0.12 eV on average (20% of their mean), always binding too strongly, and changes between like cases by 0.08 eV (23%). The other methods' errors in the energies were 9% in rev-vdW-DF2, 17% in RPBE-D3, 24% in HSE06-D3 and 19% in ωB97M-V. None of those adsorbates had Cl or Ti, so this case counts as unchecked. In 76 adsorptions of molecules on silicon and, less often, its oxide and nitride, mostly weak ones, the mean differences from our values corrected to CCSD(T) were 8% (0.05 eV) for r²SCAN+rVV10, 10% for rev-vdW-DF2, 12% for ωB97M-V, 15% for RPBE-D3 and 17% for HSE06-D3. In 70 random cases, two searches that were at least as thorough as this one differed by over 0.05 eV in five (by up to 1.2 eV, or about 50%), and in a sixth only one of them found a minimum with the molecule whole. So a lower structure is missed in a few per cent or more. In 25 cases, 1.3 to 2 times the area moved the energy by 0.02 eV on average (1%), and 0.19 at most. In 27 cases on nine crystalline faces, a slab half as thick again moved it by 0.01 eV on average (1%) and 0.08 at most, but on rutile TiO₂(110) the thickness moved it by up to 0.3 eV (12%)."}, "adsorption_energy_eV": {"RPA+rSE": -3.03, "RPA": -2.83, "r²SCAN+rVV10": -3.05, "rev-vdW-DF2": -2.56, "RPBE-D3": -2.27, "HSE06-D3": -3.39, "ωB97M-V": -3.29}, "agreement": "All the methods agree on the sign.", "parts_of_RPA+rSE_eV": {"without_correlation": -1.51, "RPA_correlation": -1.32, "single_excitations": -0.2}, "structure": {"about": "In Å, from the slab's nearest atom, with z along the outward normal.", "cell_ang": [[11.97, 0.0, 0.0], [-4.981, 11.115, 0.0], [0.0, 0.0, 30.0]], "adsorbate": ["Ti -0.41 -0.83 1.48", "Cl -1.95 -2.55 1.55", "Cl -2.08 0.84 1.74", "Cl 0.81 -0.23 3.20", "Cl 1.22 -2.72 0.98"], "nearest_atoms_of_the_slab": ["O 0.00 0.00 0.00", "Zr -1.78 1.15 -1.00", "Zr 0.88 -4.07 -1.44", "Zr -2.31 -2.86 -1.24", "O 2.86 -4.57 -0.74", "O -0.32 -2.24 -1.56", "O -2.85 -0.77 -0.77", "O 2.87 -0.68 -0.64", "O -3.51 -4.46 -0.58", "O -2.83 3.01 -0.59", "Zr 1.08 -0.72 -1.72", "O 2.13 -2.53 -2.26", "Zr 4.00 -2.63 -0.96", "O -1.04 -4.61 -1.02", "O -0.35 2.70 -0.94"]}, "run_times": ["the RPA on PBEsol's orbitals, in the DFT code, 2 runs (108 to 113 atoms): 74 to 77 s each on one H200.", "the RPA on PBEsol's orbitals, for the free adsorbate, in the DFT code (5 atoms): 21 s on one H200."]}